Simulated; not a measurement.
{"formula": "Rb3PuO4", "space_group": "P2/c", "property": "relaxed structure and formation energy", "method": {"name": "r²SCAN", "program": "dft", "known_error": "On compounds of Pa to Cm in our tests, with or without rVV10, it missed over 50 measured formation enthalpies by 0.07 to 0.08 eV per atom and 147 volumes by 2.2% on average."}, "notes": ["A learned potential took the relaxation's first steps, and DFT finished it. No distortion of lower symmetry was looked for, except any that an order of spins or orbitals brings, so the crystal may be unstable against one.", "The values with spin–orbit coupling rest on a further run, with no atom moved and the spins started along c. All the others leave it out. With Pa to Cm we haven't tested the coupling's effect on the formation energy against measurement, and it can differ much between functionals and between programs.", "The hull is built from a list of measured and predicted phases of these elements, in the same method. Most of those were relaxed by a learned potential and then loosely by DFT, which in a few left the potential's cell as it was.", "In our tests the cohesive energies of Th to Cm missed by up to 1 eV per atom.", "The density takes Pu's mass number as 244.", "A label such as Rb1 counts that element's sites, in the structure's order.", "The formation energy is relative to bcc Rb, distorted δ-Pu (not its usual form, antiferromagnetic in r²SCAN, unlike the real metal) and O₂ molecules.", "Our list of phases has no other structure of this formula, so none was compared.", "A partly filled 5f shell has several states in r²SCAN, and a calculation can end in one that is up to 0.1 eV per atom above the lowest, with another gap and another ranking of the magnetic orders.", "The moments on plutonium are the spins alone, without the orbital moment, which opposes the spin and is usually as large or larger. The real moments on plutonium, and their order, may be quite different, or they may vanish.", "Plutonium has no stable isotope, so this crystal is radioactive.", "Its gap is called direct or indirect in the zone of the magnetic cell, which is twice as large as the crystal's primitive cell and folds its bands. r²SCAN puts the filled 5f levels of plutonium too high and the empty ones too low, so the real gap may be much wider than r²SCAN's, as it was by 1.5 to 2 eV in our tests of three dioxides.", "r²SCAN can choose the wrong magnetic order, or give one to a crystal that really has none."], "values": {"formation_energy_eV_per_atom": -2.266, "energy_above_hull_meV_per_atom": 0, "cohesive_energy_eV_per_atom": 4.37, "band_gap_eV": 1.18, "gap_is_direct": true, "least_direct_gap_eV": 1.18, "density_g_per_cm3": 5.89, "volume_Å3_per_atom": 19.91, "magnetic_order": "antiferromagnetic", "kind_of_order_is_decided_in_this_method": true, "net_moment_μB_per_formula_unit": 0.0, "formation_energy_with_spin_orbit_eV_per_atom": -2.309, "band_gap_with_spin_orbit_eV": 1.13, "dimensions_of_bonding": 3, "is_polar": false, "nearest_neighbours_Å": {"Pu–O": 2.05, "Rb–O": 2.69}, "neighbours": {"Rb1": "6 O (2 at 2.77, 2 at 2.79 and 2 at 3.09 Å)", "Rb2": "6 O (2 at 2.69, 2 at 3.18 and 2 at 3.58 Å, the nearest two 158° apart)", "Rb3": "6 O (2 at 2.84, 2 at 2.85 and 2 at 2.91 Å)", "Pu": "6 O (2 at 2.05, 2 at 2.16 and 2 at 2.35 Å) [PuO₆ octahedron, uneven bonds, angles 75 to 98°]", "O1": "1 Pu at 2.05 Å and 5 Rb (4 at 2.69 to 2.91 and 1 at 3.58 Å)", "O2": "2 Pu at 2.16 and 2.35 Å (105° apart) and 4 Rb at 2.79 to 3.18 Å"}, "shortest_distances_of_other_pairs_Å": {"Pu–Pu": 3.57, "Rb–Rb": 3.61, "Rb–Pu": 3.83}, "lowest_mixture_of_other_formulas": [{"formula": "Rb5PuO6", "space_group": "C2/m", "share_of_atoms": 0.5, "formation_energy_eV_per_atom": -2.052, "structure_is_from": "Alexandria"}, {"formula": "Rb2PuO3", "space_group": "C2/m", "share_of_atoms": 0.5, "formation_energy_eV_per_atom": -2.475, "structure_is_by_analogy": true}], "energy_above_that_mixture_meV_per_atom": -3}, "structure": {"cell": {"a": 6.882, "b": 7.755, "c": 6.313, "beta": 109.02}, "sites": [["Rb", "2e", 0, 0.1167, 0.25], ["Rb", "2e", 0, 0.6373, 0.25], ["Rb", "2f", 0.5, 0.3875, 0.25], ["Pu", "2f", 0.5, 0.8923, 0.25], ["O", "4g", 0.3011, 0.2952, 0.5769], ["O", "4g", 0.3274, 0.0832, 0.0137]], "relaxed_in": "r²SCAN", "before_relaxation": {"source": "a calculated one from the Alexandria database", "space_group": "P2/c", "cell": {"a": 6.928, "b": 7.867, "c": 6.334, "beta": 108.63}, "sites": [["Rb", "2e", 0, 0.1173, 0.25], ["Rb", "2e", 0, 0.6426, 0.25], ["Rb", "2f", 0.5, 0.3874, 0.25], ["Pu", "2f", 0.5, 0.8941, 0.25], ["O", "4g", 0.3025, 0.2924, 0.5764], ["O", "4g", 0.328, 0.0833, 0.013]]}}, "notes_on_the_results": {"notes": ["Through its 6 O, Pu shares edges with 2 Pu. That count leaves out Rb.", "The relaxed crystal is itself among the listed phases, one from Alexandria."]}, "run_times": {"relaxation_and_ground_state": ["The learned potential PET-OMat, first guess at the structure, which DFT may not use (16 atoms): 11 s on 4 vCPUs (AMD EPYC).", "r²SCAN single point, 6 runs (16 atoms): from 25 s (40 k-points, light settings) to 2.1 min (40 k-points, spin-polarised, light settings) on 4 vCPUs, summing to 6.1 min.", "r²SCAN single point, 21 runs (spin-polarised): from 24 s (32 atoms, 20 k-points, light settings) to 2.3 min (32 atoms, 60 k-points) on 16 vCPUs, summing to 22 min.", "r²SCAN relaxation, 2 runs (spin-polarised): 2.2 min (16 atoms, 60 k-points, 6 steps) and 6.9 min (32 atoms, 18 k-points, 8 steps) on 16 vCPUs (Intel Xeon).", "r²SCAN single point with band energies, 3 runs (32 atoms, spin-polarised): from 91 s (12 k-points, bands at 12 k-points) to 2.9 min (60 k-points, bands at 45 k-points) on 16 vCPUs, summing to 6.1 min.", "r²SCAN+SOC single point with band energies (32 atoms, 12 k-points, bands at 12 k-points): 21 min on 16 vCPUs (Intel Xeon).", "Together these used 16 vCPU-hours."]}}